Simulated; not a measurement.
{"formula": "V3Au", "space_group": "Pm-3n", "property": "Raman spectrum", "method": {"name": "harmonic modes at Γ, from force constants by displacements in r²SCAN", "program": "The DFT code, with our own scripts for the modes and their symmetries", "known_error": "In our tests on 8 metals, half of 23 measured Raman lines were met within 2.1%, but three were 13 to 15% off."}, "notes": ["The lines' areas aren't calculated.", "The magnetic order has less symmetry than the atoms, and the modes are averaged over its domains, so any splitting that it causes is left out.", "Scattering by magnons is left out.", "The k-points can move a metal's low modes far: in our tests a denser mesh raised one by half in one metal, and made a large imaginary one real in another.", "The values leave out spin–orbit coupling.", "The remaining notes are on the crystal's structure and ground state.", "r²SCAN can give a metal moments that are too large, or that the real one lacks, and can choose the wrong order."], "caution": "Some of these results are doubtful; see the notes after them.", "values": {"lines_allowed_by_symmetry": 2, "strongest_line_cm-1": null, "strongest_line_percent_of_area": null, "strongest_line_efficiency_1e-9_per_cm_per_sr": null, "total_efficiency_1e-9_per_cm_per_sr": null, "lines": [{"frequency_cm-1": 237, "symmetry": "T2g", "kinetic_energy_and_motion": "V 100%"}, {"frequency_cm-1": 242, "symmetry": "Eg", "kinetic_energy_and_motion": "V 100%"}], "optical_modes_by_where_symmetry_allows_them": {"Raman": "Eg + T2g", "infrared": "2T1u", "neither Raman nor infrared": "A2g + T1g + 2T2u"}}, "structure": {"cell": {"a": 4.884}, "sites": [["V", "6c", 0.25, 0, 0.5], ["Au", "2a", 0, 0, 0]], "relaxed_in": "r²SCAN", "starting_structure": "a calculated one from the Materials Project"}, "ground_state": {"method": "r²SCAN", "program": "dft", "energy_above_hull_meV_per_atom": 0, "magnetic_order": "antiferromagnetic"}, "notes_on_the_results": {"notes": ["In r²SCAN the crystal has no gap, so any laser would be in resonance.", "A separate calculation of its harmonic spectrum, by frozen waves, found no imaginary mode at its own wavevectors.", "The remaining notes are on the crystal's structure and ground state.", "In its magnetic order, a distortion strains the crystal by up to 0.6%, which is averaged out in the structure that is given."]}, "run_times": {"this_property": ["r²SCAN finite-difference Γ-point phonons with their ground state (8 atoms, 686 k-points, spin-polarised): 9.6 min on 16 vCPUs (AMD EPYC)."]}}